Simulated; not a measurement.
{"formula": "Mn(HF2)2", "space_group": "Fddd", "property": "altermagnetism and spin splitting", "method": {"name": "r²SCAN+U (U = 1.7 eV on Mn)", "program": "dft", "known_error": "Its classing of a given order agreed with a second analysis for all 137 antiferromagnets in our tests, so it is as sure as the calculated order and structure."}, "notes": ["The remaining notes are on the crystal's structure and ground state.", "In our tests on five chlorides and bromides, the gap in r²SCAN with a U was up to 1.5 eV too narrow. We have tested no fluoride, whose gap may be several eV too narrow.", "r²SCAN+U can choose the wrong magnetic order, or give one to a crystal that really has none."], "values": {"is_altermagnet": false, "largest_spin_moment_within_a_sphere_μB": 4.38}, "structure": {"origin_choice": 2, "cell": {"a": 5.436, "b": 9.578, "c": 9.992}, "sites": [["Mn", "8a", 0.125, 0.125, 0.125], ["H", "16g", 0.125, 0.125, 0.5054], ["F", "32h", 0.0388, 0.3013, 0.9917]], "relaxed_in": "r²SCAN+U (U = 1.7 eV on Mn)", "starting_structure": "a calculated one, made by putting other elements into a structure from the Materials Project or the Crystallography Open Database and relaxing it with the learned potential PET-OMat"}, "ground_state": {"method": "r²SCAN+U", "program": "dft", "energy_above_hull_meV_per_atom": 0, "magnetic_order": "antiferromagnetic"}, "notes_on_the_results": {"notes": ["In the calculated order, spins are opposed in all of the Mn–Mn pairs at 3.72 Å and in all at 5.35 Å. The real crystal's pattern can be another.", "It isn't an altermagnet, since an inversion takes one spin's atoms to the other's, which makes the two spins' bands the same at every k-point. None of the orders that were searched is one."]}}